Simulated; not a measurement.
{"formula": "C10H7BF2", "space_group": "P2_1/c", "property": "effective masses", "method": {"name": "r²SCAN+rVV10 without spin–orbit coupling or phonons, as the bare bands' conductivity masses, averaged over each edge's carriers at 300 K", "program": "The DFT code and BoltzTraP2 26.3.1"}, "notes": ["A carrier's mass is the harmonic mean over directions.", "The distance to the next band is the least at one k-point, among the states within 0.1 eV of the edge.", "Values are capped at 50 mₑ. A heavier mass is only rough, and the interpolation's noise can make it far too light.", "Coordinates of k are in the reciprocal axes of the conventional cell.", "The remaining notes are on the crystal's structure and ground state.", "In a crystal of molecules, the gap in r²SCAN+rVV10 was typically 35 to 45% narrower than by G₀W₀ in our tests."], "structure": {"cell": {"a": 7.662, "b": 15.575, "c": 6.754, "beta": 106.28}, "sites": [["C", "4e", 0.0155, 0.1325, 0.3702], ["C", "4e", 0.0324, 0.6897, 0.6455], ["C", "4e", 0.056, 0.5996, 0.6529], ["C", "4e", 0.1432, 0.226, 0.8977], ["C", "4e", 0.1672, 0.1867, 0.4063], ["C", "4e", 0.1607, 0.6641, 0.1752], ["C", "4e", 0.1876, 0.7449, 0.6825], ["C", "4e", 0.2262, 0.5641, 0.6937], ["C", "4e", 0.3609, 0.7059, 0.7238], ["C", "4e", 0.3795, 0.6181, 0.7286], ["H", "4e", 0.0368, 0.0636, 0.3786], ["H", "4e", 0.0636, 0.0592, 0.8732], ["H", "4e", 0.2445, 0.005, 0.1994], ["H", "4e", 0.2592, 0.183, 0.9253], ["H", "4e", 0.3024, 0.1594, 0.4391], ["H", "4e", 0.4808, 0.7459, 0.7511], ["H", "4e", 0.4865, 0.0897, 0.741], ["B", "4e", 0.3124, 0.5964, 0.2171], ["F", "4e", 0.2701, 0.5129, 0.2012], ["F", "4e", 0.4905, 0.612, 0.2722]], "relaxed_in": "r²SCAN+rVV10", "starting_structure": "a measured one from the Crystallography Open Database"}, "values": {"electron_mass_mₑ": 12, "electron_masses_by_direction_mₑ": {"along c": 4.7, "along b": "over 50", "normal to the bc plane": "over 50"}, "electron_density_of_states_mass_mₑ": 13, "effective_density_of_conduction_states_at_300_K_per_cm3": 1.2e+21, "conduction_bottom_at": "zone-boundary point k = (0.5, 0.5, 0)", "distance_to_the_next_conduction_band_eV": 0.0, "hole_mass_mₑ": 3.3, "hole_masses_by_direction_mₑ": {"along c": 1.5, "along b": 6.2, "normal to the bc plane": 13}, "hole_density_of_states_mass_mₑ": 3.8, "effective_density_of_valence_states_at_300_K_per_cm3": 1.8e+20, "valence_top_at": "Γ", "distance_to_the_next_valence_band_eV": 0.0}, "ground_state": {"method": "r²SCAN+rVV10", "program": "dft", "energy_above_hull_meV_per_atom": 125, "magnetic_order": "none"}, "notes_on_the_results": {"notes": ["The conduction band comes within 0.02 eV of its bottom at Γ too.", "Electrons, whose edge lies at the zone-boundary point k = (0.5, 0.5, 0): 4.65 mₑ along c, 76 along b and 81 normal to the bc plane, with a harmonic mean of 12.5. Their band comes within 0.02 eV of that edge at Γ, where the gap counts as direct. Their density-of-states mass, with all bands and valleys, is 12.9 mₑ. Two bands meet at the edge, to within 5 meV.", "The remaining notes are on the crystal's structure and ground state.", "Its volume ends 6% smaller than in the measured structure from which it began. The calculation leaves out thermal and zero-point expansion."], "on_the_method": {"known_error": "We have no test on crystals of molecules or on bands as narrow as its electrons' and holes', whose masses depend strongly on the functional, and whose real carriers often hop as small polarons."}}, "run_times": {"this_property": ["r²SCAN+rVV10 single point with band energies, 6 runs (80 atoms, 12 k-points): from 5 s (bands at 1 k-point) to 82 s (bands at 320 k-points) on 16 vCPUs, summing to 4.2 min.", "BoltzTraP2, band interpolation and Boltzmann transport (80 atoms, 6 bands, 221 irreducible k-points): 3 s on 4 vCPUs (Intel Xeon).", "Together these used 68 vCPU-minutes."]}}